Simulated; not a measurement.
{"material": "Pb(111) on CoSi₂(110) (fluorite structure)", "family": "metal films on silicides and a germanide", "design": {"metal": "Pb(111)", "substrate": "CoSi2(110)"}, "interface": "Pb(111) on CoSi₂(110) (fluorite structure)", "metal_structure": "fcc", "model": "A clean film on a clean face, at 0 K. It is strained to a common cell with at least six of its atoms to a layer, and never to a smaller one or a multiple of that, even where the two lattices match, so it usually meets the face at many different sites. The work of adhesion is the work to part them, or twice the metal's surface energy if that is less. The contact angle follows from it by the Young–Dupré equation.", "method": "r²SCAN+rVV10 with PAW at 450 eV, in the DFT code. The learned potential PET-MAD searched for the face's reconstruction and the film's placing, and DFT relaxed the lowest that it found, with the ceramic's lower half held and the film's outer layers rigid. There is no dipole correction. Each material's crystal and surface energy, and an insulator's band edges, were calculated once beforehand, and aren't among this design's timed runs.", "check_against_measurements": {"summary": "No measurement of wetting was found for these crystals, so the values are unchecked. On insulating oxides and halides, the same method's changes were 0.73 J/m² off, against 0.84 for predicting none.", "properties": {}}, "work_of_adhesion_J_per_m2": 0.93, "work_to_part_J_per_m2": 1.52, "work_to_part_before_sides_relax_J_per_m2": 1.79, "work_to_part_by_PET_MAD_J_per_m2": 1.18, "given_back_as_sides_relax_J_per_m2": {"film": 0.22, "ceramic": 0.05}, "contact_angle_degrees": 0, "metal_surface_energy_J_per_m2": 0.47, "ceramic_surface_energy_mean_of_both_faces_J_per_m2": 2.19, "first_layer_above_highest_ceramic_atom_angstrom": 2.25, "first_layer_to_nearest_ceramic_atom": {"Pb–Si": {"least_angstrom": 2.81, "mean_angstrom": 2.9, "film_atoms": 11, "film_atoms_near_the_least": 11, "near_means_within_angstrom": 0.35}, "Pb–Co": {"least_angstrom": 2.81, "mean_angstrom": 2.89, "film_atoms": 11, "film_atoms_near_the_least": 11, "near_means_within_angstrom": 0.35}}, "in_the_top_angstrom_of_a_cell_of_the_bare_face": "1 Co and 2 Si", "area_angstrom2": 119.5, "film_principal_strains": [0.0442, -0.0208], "angle_as_laid_between_film_shortest_in_plane_bond_and_face_shortest_repeat_degrees": 8.0, "k_mesh": [3, 2, 1], "crystals": ["CoSi₂ is indexed in Fm-3m, with a = 5.308 Å, as DFT relaxed it. It started from the Crystallography Open Database's entry 1008148, which PET-MAD relaxed first."], "structure_relaxed_by_PET_MAD": {"cell_angstrom": [[7.506, 5.308, 0.0], [-7.506, 10.615, 0.0], [0.0, 0.0, 29.768]], "elements": ["Si", "Si", "Si", "Si", "Si", "Si", "Si", "Si", "Si", "Si", "Si", "Si", "Co", "Co", "Co", "Co", "Co", "Co", "Si", "Si", "Si", "Si", "Si", "Si", "Si", "Si", "Si", "Si", "Si", "Si", "Co", "Co", "Co", "Co", "Co", "Co", "Si", "Si", "Si", "Si", "Si", "Si", "Si", "Si", "Si", "Si", "Si", "Si", "Co", "Co", "Co", "Co", "Co", "Co", "Si", "Si", "Si", "Si", "Si", "Si", "Si", "Si", "Si", "Si", "Si", "Si", "Co", "Co", "Co", "Co", "Co", "Co", "Si", "Si", "Si", "Si", "Si", "Si", "Si", "Si", "Si", "Si", "Si", "Si", "Co", "Co", "Co", "Co", "Co", "Co", "Pb", "Pb", "Pb", "Pb", "Pb", "Pb", "Pb", "Pb", "Pb", "Pb", "Pb", "Pb", "Pb", "Pb", "Pb", "Pb", "Pb", "Pb", "Pb", "Pb", "Pb", "Pb", "Pb", "Pb", "Pb", "Pb", "Pb", "Pb", "Pb", "Pb", "Pb", "Pb", "Pb", "Pb", "Pb", "Pb", "Pb", "Pb", "Pb", "Pb", "Pb", "Pb", "Pb", "Pb"], "positions_angstrom": [[-1.87, 9.302, 5.572], [5.636, 3.995, 5.572], [1.883, 3.995, 5.572], [1.883, 9.302, 5.572], [-5.623, 9.302, 5.572], [-1.87, 3.995, 5.572], [-1.87, 6.629, 5.571], [-1.87, 11.936, 5.571], [-5.623, 11.936, 5.571], [1.883, 6.629, 5.571], [1.883, 11.936, 5.571], [5.636, 6.629, 5.571], [-3.746, 5.311, 5.5], [-3.746, 10.619, 5.5], [-7.499, 10.619, 5.5], [0.007, 5.311, 5.5], [0.007, 10.619, 5.5], [3.76, 5.311, 5.5], [-3.749, 6.624, 7.375], [-3.749, 11.932, 7.375], [0.004, 1.316, 7.375], [0.004, 6.624, 7.375], [0.004, 11.932, 7.375], [3.757, 6.624, 7.375], [-3.749, 9.303, 7.374], [3.757, 3.996, 7.374], [0.004, 3.996, 7.374], [0.004, 9.303, 7.374], [0.004, 14.611, 7.374], [3.757, 9.303, 7.374], [-1.873, 7.964, 7.408], [-1.873, 13.272, 7.408], [1.88, 2.656, 7.408], [1.88, 7.964, 7.408], [-5.626, 7.964, 7.408], [-1.873, 2.656, 7.408], [-1.876, 9.288, 9.267], [5.63, 3.981, 9.267], [1.877, 3.981, 9.267], [1.877, 9.288, 9.267], [-5.63, 9.288, 9.267], [-1.876, 3.981, 9.267], [-1.876, 6.635, 9.267], [-1.876, 11.942, 9.267], [1.877, 1.327, 9.267], [1.877, 6.635, 9.267], [1.877, 11.942, 9.267], [5.63, 6.635, 9.267], [-3.753, 5.308, 9.267], [-3.753, 10.616, 9.267], [0.0, 0.0, 9.267], [-0.0, 5.308, 9.267], [-0.0, 10.616, 9.267], [3.753, 5.308, 9.267], [-3.76, 6.585, 11.188], [-3.743, 11.926, 11.148], [0.009, 1.318, 11.143], [-0.009, 6.601, 11.167], [-0.005, 11.913, 11.171], [3.747, 6.616, 11.163], [-3.758, 9.302, 11.147], [3.766, 4.022, 11.184], [0.01, 4.0, 11.161], [-0.009, 9.297, 11.145], [0.012, 14.623, 11.168], [3.756, 9.299, 11.16], [-1.891, 7.944, 11.149], [-1.875, 13.282, 11.18], [1.893, 2.665, 11.142], [1.866, 7.958, 11.131], [-5.629, 7.945, 11.18], [-1.877, 2.65, 11.127], [-1.881, 9.295, 12.959], [5.651, 4.027, 12.972], [1.89, 3.968, 12.95], [1.881, 9.276, 12.961], [-5.619, 9.32, 12.974], [-1.846, 3.946, 12.947], [-1.882, 6.628, 12.945], [-1.878, 11.905, 12.965], [-5.612, 11.929, 12.951], [1.848, 6.652, 12.944], [1.87, 11.893, 12.965], [5.625, 6.632, 12.953], [-3.725, 5.236, 13.166], [-3.744, 10.61, 13.066], [-7.499, 10.657, 13.081], [0.0, 5.286, 13.126], [0.008, 10.571, 13.094], [3.728, 5.354, 13.16], [-0.026, 18.05, 15.142], [4.808, 20.448, 15.734], [3.48, 17.527, 15.389], [-1.66, 21.446, 15.615], [-3.756, 18.62, 15.049], [1.642, 21.151, 15.598], [-3.547, 24.924, 15.381], [-4.874, 21.994, 15.724], [-0.001, 24.495, 15.197], [-6.943, 25.377, 15.585], [-0.634, 27.764, 15.573], [1.56, 19.082, 18.537], [-0.503, 16.289, 18.503], [4.999, 18.55, 18.628], [0.186, 22.488, 18.608], [-1.877, 19.527, 18.532], [3.603, 22.041, 18.599], [-1.235, 25.838, 18.335], [-3.192, 22.959, 18.609], [2.192, 25.295, 18.477], [-4.637, 26.396, 18.324], [-6.594, 23.419, 18.641], [3.442, 20.034, 21.408], [1.395, 17.139, 21.408], [-0.652, 14.244, 21.408], [2.077, 23.412, 21.408], [0.03, 20.517, 21.408], [-2.017, 17.621, 21.408], [0.712, 26.789, 21.408], [-1.335, 23.894, 21.408], [-3.382, 20.999, 21.408], [-2.7, 27.272, 21.408], [-4.747, 24.377, 21.408], [-0.198, 18.426, 24.268], [5.262, 20.838, 24.268], [3.214, 17.943, 24.268], [-1.562, 21.803, 24.268], [-3.609, 18.908, 24.268], [1.85, 21.321, 24.268], [-2.927, 25.181, 24.268], [-4.974, 22.286, 24.268], [0.485, 24.698, 24.268], [-6.339, 25.664, 24.268], [-0.88, 28.076, 24.268]]}, "structure_relaxed_by_DFT": {"cell_angstrom": [[7.506, 5.308, 0.0], [-7.506, 10.615, 0.0], [0.0, 0.0, 29.768]], "elements": ["Si", "Si", "Si", "Si", "Si", "Si", "Si", "Si", "Si", "Si", "Si", "Si", "Co", "Co", "Co", "Co", "Co", "Co", "Si", "Si", "Si", "Si", "Si", "Si", "Si", "Si", "Si", "Si", "Si", "Si", "Co", "Co", "Co", "Co", "Co", "Co", "Si", "Si", "Si", "Si", "Si", "Si", "Si", "Si", "Si", "Si", "Si", "Si", "Co", "Co", "Co", "Co", "Co", "Co", "Si", "Si", "Si", "Si", "Si", "Si", "Si", "Si", "Si", "Si", "Si", "Si", "Co", "Co", "Co", "Co", "Co", "Co", "Si", "Si", "Si", "Si", "Si", "Si", "Si", "Si", "Si", "Si", "Si", "Si", "Co", "Co", "Co", "Co", "Co", "Co", "Pb", "Pb", "Pb", "Pb", "Pb", "Pb", "Pb", "Pb", "Pb", "Pb", "Pb", "Pb", "Pb", "Pb", "Pb", "Pb", "Pb", "Pb", "Pb", "Pb", "Pb", "Pb", "Pb", "Pb", "Pb", "Pb", "Pb", "Pb", "Pb", "Pb", "Pb", "Pb", "Pb", "Pb", "Pb", "Pb", "Pb", "Pb", "Pb", "Pb", "Pb", "Pb", "Pb", "Pb"], "positions_angstrom": [[-1.87, 9.302, 5.572], [5.636, 3.995, 5.572], [1.883, 3.995, 5.572], [1.883, 9.302, 5.572], [-5.623, 9.302, 5.572], [-1.87, 3.995, 5.572], [-1.87, 6.629, 5.571], [-1.87, 11.936, 5.571], [-5.623, 11.936, 5.571], [1.883, 6.629, 5.571], [1.883, 11.936, 5.571], [5.636, 6.629, 5.571], [-3.746, 5.311, 5.5], [-3.746, 10.619, 5.5], [-7.499, 10.619, 5.5], [0.007, 5.311, 5.5], [0.007, 10.619, 5.5], [3.76, 5.311, 5.5], [-3.749, 6.624, 7.375], [-3.749, 11.932, 7.375], [0.004, 1.316, 7.375], [0.004, 6.624, 7.375], [0.004, 11.932, 7.375], [3.757, 6.624, 7.375], [-3.749, 9.303, 7.374], [3.757, 3.996, 7.374], [0.004, 3.996, 7.374], [0.004, 9.303, 7.374], [0.004, 14.611, 7.374], [3.757, 9.303, 7.374], [-1.873, 7.964, 7.408], [-1.873, 13.272, 7.408], [1.88, 2.656, 7.408], [1.88, 7.964, 7.408], [-5.626, 7.964, 7.408], [-1.873, 2.656, 7.408], [-1.876, 9.288, 9.267], [5.63, 3.981, 9.267], [1.877, 3.981, 9.267], [1.877, 9.288, 9.267], [-5.63, 9.288, 9.267], [-1.876, 3.981, 9.267], [-1.876, 6.635, 9.267], [-1.876, 11.942, 9.267], [1.877, 1.327, 9.267], [1.877, 6.635, 9.267], [1.877, 11.942, 9.267], [5.63, 6.635, 9.267], [-3.753, 5.308, 9.267], [-3.753, 10.616, 9.267], [0.0, 0.0, 9.267], [0.0, 5.308, 9.267], [0.0, 10.616, 9.267], [3.753, 5.308, 9.267], [-3.767, 6.578, 11.172], [-3.745, 11.923, 11.133], [0.007, 1.324, 11.121], [-0.011, 6.6, 11.153], [-0.015, 11.903, 11.156], [3.744, 6.621, 11.145], [-3.76, 9.307, 11.133], [3.771, 4.032, 11.167], [0.01, 4.001, 11.148], [-0.011, 9.297, 11.126], [0.016, 14.636, 11.155], [3.755, 9.298, 11.143], [-1.897, 7.946, 11.156], [-1.868, 13.287, 11.201], [1.9, 2.666, 11.145], [1.86, 7.96, 11.127], [-5.634, 7.945, 11.204], [-1.871, 2.651, 11.118], [-1.884, 9.304, 12.938], [5.645, 4.072, 12.937], [1.895, 3.99, 12.912], [1.89, 9.264, 12.953], [-5.632, 9.356, 12.951], [-1.845, 3.937, 12.939], [-1.888, 6.606, 12.91], [-1.877, 11.884, 12.947], [-5.614, 11.931, 12.938], [1.846, 6.663, 12.941], [1.869, 11.852, 12.928], [5.611, 6.654, 12.954], [-3.718, 5.225, 13.151], [-3.747, 10.613, 13.061], [-7.509, 10.686, 13.069], [0.002, 5.287, 13.117], [0.011, 10.554, 13.089], [3.721, 5.372, 13.14], [-0.072, 18.044, 15.158], [4.828, 20.418, 15.629], [3.445, 17.56, 15.349], [-1.632, 21.502, 15.517], [-3.762, 18.631, 15.055], [1.657, 21.058, 15.505], [-3.479, 24.964, 15.372], [-4.823, 22.103, 15.592], [0.036, 24.515, 15.199], [-6.914, 25.367, 15.524], [-0.617, 27.815, 15.49], [1.501, 19.061, 18.497], [-0.518, 16.368, 18.333], [4.914, 18.552, 18.547], [0.159, 22.571, 18.462], [-1.901, 19.545, 18.403], [3.586, 22.135, 18.416], [-1.257, 25.879, 18.157], [-3.239, 23.013, 18.519], [2.171, 25.375, 18.337], [-4.633, 26.435, 18.229], [-6.66, 23.447, 18.561], [3.432, 20.022, 21.185], [1.384, 17.127, 21.185], [-0.663, 14.232, 21.185], [2.067, 23.4, 21.185], [0.02, 20.505, 21.185], [-2.027, 17.61, 21.185], [0.702, 26.778, 21.185], [-1.345, 23.882, 21.185], [-3.392, 20.987, 21.185], [-2.71, 27.26, 21.185], [-4.757, 24.365, 21.185], [-0.208, 18.414, 24.045], [5.251, 20.827, 24.045], [3.204, 17.932, 24.045], [-1.573, 21.792, 24.045], [-3.62, 18.896, 24.045], [1.839, 21.309, 24.045], [-2.937, 25.169, 24.045], [-4.984, 22.274, 24.045], [0.475, 24.687, 24.045], [-6.349, 25.652, 24.045], [-0.89, 28.064, 24.045]]}, "work_of_adhesion_is_capped": "The calculated work to part is larger than the metal's own work of cohesion, so the work of adhesion is the latter. The work to part is the interface's, and a margin of under about 0.1 J/m² doesn't settle which would break first.", "run_times": ["search of a film's placings with PET-MAD (134 atoms): 87 s on 16 vCPUs (AMD EPYC).", "r²SCAN+rVV10 relaxation of a slab, 5 runs (44 to 134 atoms): 32 to 518 s each on 16 vCPUs (AMD EPYC, Intel Xeon)."]}